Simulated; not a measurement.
{"formula": "Yb2CoRuO6", "space_group": "P-1", "property": "electric field gradients and quadrupole couplings", "method": {"name": "r²SCAN+U (U = 2.3 eV on Co)", "program": "dft", "known_error": "In our tests on 74 crystals, none a known magnet or with a U, 83 quadrupole couplings lay typically 10% from the measured ones, but small ones can be far off, and in four salts with nearly degenerate d orbitals Fe's Mössbauer splittings were mostly 1.6 to 3 times too large."}, "notes": ["The gradients are for atoms at rest. Vzz is the tensor's principal value of largest size. A coupling is the size of eQVzz/h, for the isotope's tabulated quadrupole moment Q (Stone, IAEA, INDC(NDS)-0833, 2021). A site's number counts its element's sites in the structure's order.", "Spin–orbit coupling is left out, which can move the gradients at and beside Yb. In our tests it moved some heavy elements' by next to nothing, and Bi's in Bi₂Se₃ by over half.", "The gradients are those of the magnetic state, whose order, uneven filling of the orbitals or slight distortion can give a site a gradient or an asymmetry that the structure's symmetry forbids. Where it makes a site's atoms differ, the largest is given. An NQR line leaves out the hyperfine field of that order, which would split it.", "The remaining notes are on the crystal's structure and ground state.", "The crystal's structure is within 0.1 Å of space group C2/m.", "r²SCAN binds trivalent Yb too weakly, by about 0.6 eV for each Yb atom beyond its usual error, and divalent YbCl₂ by 0.4, in our tests against measurement. It also puts Yb's filled 4f levels too high, which narrows the gap of a compound of divalent Yb or closes it.", "The magnetic orders were compared without spin–orbit coupling, which is strong on Ru, and can change which is lowest.", "r²SCAN+U can choose the wrong magnetic order, or give one to a crystal that really has none."], "caution": "Some of these results are doubtful; see the notes after them.", "structure": {"cell": {"a": 5.501, "b": 5.405, "c": 5.476, "alpha": 119.95, "beta": 91.44, "gamma": 119.14}, "sites": [["Yb", "2i", 0.2809, 0.5267, 0.7771], ["Co", "1a", 0, 0, 0], ["Ru", "1f", 0.5, 0, 0.5], ["O", "2i", 0.1441, 0.8813, 0.6152], ["O", "2i", 0.3233, 0.5069, 0.1806], ["O", "2i", 0.3282, 0.0091, 0.1877]], "relaxed_in": "r²SCAN+U (U = 2.3 eV on Co)", "starting_structure": "a calculated one from the Alexandria database"}, "values": {"sites": {"Yb": {"Vzz_1e21_V_per_m2": null}, "Co": {"Vzz_1e21_V_per_m2": 9.33, "asymmetry": 0.71, "Vzz_axis": "at 54° to its shortest bond (to O)", "isotope": "59Co", "quadrupole_coupling_size_MHz": 94.7, "highest_NQR_line_MHz": 19.2}, "Ru": {"Vzz_1e21_V_per_m2": -2.47, "asymmetry": 0.9, "isotope": "101Ru", "quadrupole_coupling_size_MHz": 27.5, "highest_NQR_line_MHz": 7.39}, "O1": {"Vzz_1e21_V_per_m2": 6.52, "asymmetry": 0.2, "isotope": "17O", "quadrupole_coupling_size_MHz": 4.04, "highest_NQR_line_MHz": 1.2}, "O2": {"Vzz_1e21_V_per_m2": 6.04, "asymmetry": 0.03, "isotope": "17O", "quadrupole_coupling_size_MHz": 3.74, "highest_NQR_line_MHz": 1.12}, "O3": {"Vzz_1e21_V_per_m2": 5.98, "asymmetry": 0.21, "isotope": "17O", "quadrupole_coupling_size_MHz": 3.7, "highest_NQR_line_MHz": 1.1}}}, "ground_state": {"method": "r²SCAN+U", "program": "dft", "energy_above_hull_meV_per_atom": 77, "magnetic_order": "ferrimagnetic"}, "notes_on_the_results": {"notes": ["In 10²¹ V/m², Vzz comes out as −18.2 (asymmetry 0.63) at Yb. That isn't given as a value, since the f shell may be partly filled, and this calculation can't be relied on for which of its orbitals are filled.", "By Löwdin's projections, Co's d orbitals hold 7.22 electrons, and dxy + dx²−y² − (dxz + dyz)/2 − dz² is +0.33, with z along the axis of Vzz. These counts move charge from anions to cations, so they compare only between sites with like neighbours, and to about 0.03 electron. A positive imbalance makes Vzz more positive, but uneven p orbitals, which aren't counted, often outweigh it.", "At Ru, O1, O2 and O3, a coarser mesh of k-points may change the gradient by up to a quarter, or by 0.04 × 10²¹ V/m² where it is small.", "Where the asymmetry is near 1, Vzz's sign and axis say little.", "The remaining notes are on the crystal's structure and ground state.", "Another structure of this formula, one built by analogy with a form of La₂CoRuO₆, in space group P2_1/c, lies 71 meV per atom below the crystal.", "The electrons with a U may settle in several states, and this is the lowest that a search found in this cell.", "The crystal comes out as a metal with its U, which suits insulators: a U favours moments, and an order of charges or orbitals that would open a gap can be missed."]}, "run_times": {"this_property": ["r²SCAN+U single point with electric field gradients, 2 runs (10 atoms, spin-polarised): 9.7 min (12×12×12 k-mesh) and 79 min (15×15×15 k-mesh) on 16 vCPUs (Intel Xeon).", "r²SCAN+U single point (10 atoms, 900 k-points, spin-polarised): 7.8 min on 16 vCPUs (Intel Xeon).", "Together these used 26 vCPU-hours."]}}